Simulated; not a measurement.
{"formula": "CsK2Ag3Bi2", "space_group": "R-3m", "property": "band gap", "method": {"name": "HSE06, without phonons or spin–orbit coupling, but for the values that name the coupling", "program": "dft", "known_error": "In our tests on 56 compounds of Tl, Pb or Bi, HSE06 without spin–orbit coupling missed the measured gap by 0.5 eV on average, and was usually too wide."}, "notes": ["HSE06's band edges were sought on its k-mesh, at points where the ground state's bands lie at or near their edges, and where its own levels pointed to a narrower gap. So a place that symmetry doesn't fix is usually taken from those bands, and is only rough.", "The change that spin–orbit coupling makes to the gap is from HSE06 made self-consistent with it.", "In our tests on 16 gaps under 4 eV, HSE06 with the coupling was 0.2 eV narrower than measured on average, and it can be 1 eV narrower in an ionic crystal.", "Coordinates of k are in the reciprocal axes of the conventional cell."], "structure": {"cell": {"a": 6.249, "c": 23.286}, "sites": [["Cs", "3a", 0, 0, 0], ["K", "6c", 0, 0, 0.4166], ["Ag", "9d", 0.5, 0, 0.5], ["Bi", "6c", 0, 0, 0.2581]], "relaxed_in": "r²SCAN+rVV10", "starting_structure": "a calculated one from the Open Quantum Materials Database"}, "values": {"band_gap_eV": 1.42, "gap_type": "indirect", "valence_top_at": "near k = (0.14, 0.43, 1)", "conduction_bottom_at": "zone-boundary point k = (0, 0, 1.5)", "least_direct_gap_eV": 1.48, "least_direct_gap_at": "zone-boundary point k = (0, 0, 1.5)", "band_gap_with_spin_orbit_eV": 1.09, "gap_type_with_spin_orbit": "direct, or nearly so", "least_direct_gap_with_spin_orbit_eV": 1.09}, "ground_state": {"method": "r²SCAN+rVV10", "program": "dft", "energy_above_hull_meV_per_atom": 0, "band_gap_eV": 1.18, "band_gap_with_spin_orbit_eV": 0.87, "magnetic_order": "none"}, "run_times": {"this_property": ["HSE06 single point with band energies, 2 runs (8 atoms): 8 s (16 k-points, bands at 2 k-points) and 70 s (108 k-points, bands at 5 k-points) on 16 vCPUs.", "HSE06+SOC single point with band energies (8 atoms, 16 k-points, bands at 2 k-points): 52 s on 16 vCPUs (AMD EPYC).", "Together these used 35 vCPU-minutes."]}}